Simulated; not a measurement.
{"formula": "MgTe6O13", "space_group": "R-3", "property": "infrared spectrum", "method": {"name": "r²SCAN, from the harmonic vibrations at Γ and the Born charges", "program": "dft", "known_error": "In our tests of r²SCAN on 200 measured infrared and Raman lines of 41 crystals, half of the frequencies were within 1.6% and nine in ten within 7%, soft ones worst, but no intensity was compared with a measurement."}, "notes": ["By symmetry, the optical modes are 20Ag + 20Eg, seen in Raman spectra alone; and 19Au + 19Eu, seen in infrared spectra alone.", "Only a few kinds of bond are examined in naming a mode's motion, so it may also stretch others.", "The lines are at their harmonic, transverse frequencies. Stability away from Γ wasn't calculated. Intensities are areas, averaged over directions and for a mole of the formula as it's written. A relative one has the largest as 100, and is null where symmetry forbids the line. Brackets give the direction of the field that is absorbed. Only the main shares of the kinetic energy are given.", "The values leave out spin–orbit coupling.", "The remaining notes are on the crystal's structure and ground state.", "The gap in r²SCAN is typically 20 to 30% too narrow, by our tests."], "caution": "Some of these results are doubtful; see the notes after them.", "values": {"infrared_active_lines": 38, "strongest_line_cm-1": 586, "its_intensity_km_per_mol": 2786, "total_intensity_km_per_mol": 19891, "highest_polar_longitudinal_frequency_cm-1": 808, "lines": [{"frequency_cm-1": 55, "symmetry": "Eg", "relative_intensity": null, "raman_active": true, "kinetic_energy": "Te 86%"}, {"frequency_cm-1": 58, "symmetry": "Eu (⊥ c)", "relative_intensity": 2, "raman_active": false, "kinetic_energy": "Te 90%"}, {"frequency_cm-1": 74, "symmetry": "Au (∥ c)", "relative_intensity": 0, "raman_active": false, "kinetic_energy": "Te 83%, O 17%"}, {"frequency_cm-1": 76, "symmetry": "Eg", "relative_intensity": null, "raman_active": true, "kinetic_energy": "Te 93%"}, {"frequency_cm-1": 82, "symmetry": "Eu (⊥ c)", "relative_intensity": 21, "raman_active": false, "kinetic_energy": "Te 73%, O 27%"}, {"frequency_cm-1": 85, "symmetry": "Ag", "relative_intensity": null, "raman_active": true, "kinetic_energy": "Te 88%"}, {"frequency_cm-1": 89, "symmetry": "Au (∥ c)", "relative_intensity": 0, "raman_active": false, "kinetic_energy": "Te 67%, O 33%"}, {"frequency_cm-1": 95, "symmetry": "Eu (⊥ c)", "relative_intensity": 0, "raman_active": false, "kinetic_energy": "Te 76%, O 24%"}, {"frequency_cm-1": 99, "symmetry": "Au (∥ c)", "relative_intensity": 3, "raman_active": false, "kinetic_energy": "Te 79%, O 21%"}, {"frequency_cm-1": 105, "symmetry": "Ag", "relative_intensity": null, "raman_active": true, "kinetic_energy": "O 56%, Te 41%"}, {"frequency_cm-1": 122, "symmetry": "Eu (⊥ c)", "relative_intensity": 3, "raman_active": false, "kinetic_energy": "Te 71%, O 27%"}, {"frequency_cm-1": 128, "symmetry": "Ag", "relative_intensity": null, "raman_active": true, "kinetic_energy": "Te 65%, O 31%"}, {"frequency_cm-1": 130, "symmetry": "Eg", "relative_intensity": null, "raman_active": true, "kinetic_energy": "O 51%, Te 47%"}, {"frequency_cm-1": 146, "symmetry": "Eg", "relative_intensity": null, "raman_active": true, "kinetic_energy": "Te 68%, O 29%"}, {"frequency_cm-1": 146, "symmetry": "Ag", "relative_intensity": null, "raman_active": true, "kinetic_energy": "Te 56%, O 44%"}, {"frequency_cm-1": 149, "symmetry": "Eu (⊥ c)", "relative_intensity": 21, "raman_active": false, "kinetic_energy": "Te 61%, O 33%"}, {"frequency_cm-1": 155, "symmetry": "Eg", "relative_intensity": null, "raman_active": true, "kinetic_energy": "Te 69%, O 30%"}, {"frequency_cm-1": 158, "symmetry": "Au (∥ c)", "relative_intensity": 0, "raman_active": false, "kinetic_energy": "Te 74%, O 25%"}, {"frequency_cm-1": 167, "symmetry": "Eu (⊥ c)", "relative_intensity": 30, "raman_active": false, "kinetic_energy": "O 72%, Te 28%"}, {"frequency_cm-1": 167, "symmetry": "Ag", "relative_intensity": null, "raman_active": true, "kinetic_energy": "Te 71%, O 29%"}, {"frequency_cm-1": 177, "symmetry": "Eg", "relative_intensity": null, "raman_active": true, "kinetic_energy": "O 60%, Te 40%"}, {"frequency_cm-1": 189, "symmetry": "Au (∥ c)", "relative_intensity": 8, "raman_active": false, "kinetic_energy": "O 61%, Te 35%"}, {"frequency_cm-1": 195, "symmetry": "Ag", "relative_intensity": null, "raman_active": true, "kinetic_energy": "Te 64%, O 24%"}, {"frequency_cm-1": 197, "symmetry": "Eg", "relative_intensity": null, "raman_active": true, "kinetic_energy": "O 62%, Te 29%"}, {"frequency_cm-1": 201, "symmetry": "Au (∥ c)", "relative_intensity": 0, "raman_active": false, "kinetic_energy": "O 62%, Te 35%"}, {"frequency_cm-1": 206, "symmetry": "Ag", "relative_intensity": null, "raman_active": true, "kinetic_energy": "Te 69%, O 30%"}, {"frequency_cm-1": 207, "symmetry": "Eg", "relative_intensity": null, "raman_active": true, "kinetic_energy": "Te 63%, O 32%"}, {"frequency_cm-1": 214, "symmetry": "Eu (⊥ c)", "relative_intensity": 26, "raman_active": false, "kinetic_energy": "O 83%"}, {"frequency_cm-1": 232, "symmetry": "Au (∥ c)", "relative_intensity": 2, "raman_active": false, "kinetic_energy": "O 74%, Te 22%"}, {"frequency_cm-1": 232, "symmetry": "Eu (⊥ c)", "relative_intensity": 71, "raman_active": false, "kinetic_energy": "O 87%", "motion": "stretches Te–O"}, {"frequency_cm-1": 242, "symmetry": "Eu (⊥ c)", "relative_intensity": 39, "raman_active": false, "kinetic_energy": "O 72%, Mg 15%"}, {"frequency_cm-1": 244, "symmetry": "Ag", "relative_intensity": null, "raman_active": true, "kinetic_energy": "O 95%"}, {"frequency_cm-1": 249, "symmetry": "Eg", "relative_intensity": null, "raman_active": true, "kinetic_energy": "O 68%, Mg 18%"}, {"frequency_cm-1": 252, "symmetry": "Au (∥ c)", "relative_intensity": 12, "raman_active": false, "kinetic_energy": "O 69%, Te 21%"}, {"frequency_cm-1": 252, "symmetry": "Au (∥ c)", "relative_intensity": 0, "raman_active": false, "kinetic_energy": "O 80%"}, {"frequency_cm-1": 267, "symmetry": "Ag", "relative_intensity": null, "raman_active": true, "kinetic_energy": "O 66%, Mg 19%"}, {"frequency_cm-1": 267, "symmetry": "Eg", "relative_intensity": null, "raman_active": true, "kinetic_energy": "O 73%"}, {"frequency_cm-1": 272, "symmetry": "Ag", "relative_intensity": null, "raman_active": true, "kinetic_energy": "O 84%, Te 15%"}, {"frequency_cm-1": 286, "symmetry": "Au (∥ c)", "relative_intensity": 0, "raman_active": false, "kinetic_energy": "O 76%, Te 23%"}, {"frequency_cm-1": 300, "symmetry": "Au (∥ c)", "relative_intensity": 1, "raman_active": false, "kinetic_energy": "Mg 64%, O 24%"}, {"frequency_cm-1": 301, "symmetry": "Eg", "relative_intensity": null, "raman_active": true, "kinetic_energy": "O 82%"}, {"frequency_cm-1": 308, "symmetry": "Eu (⊥ c)", "relative_intensity": 22, "raman_active": false, "kinetic_energy": "O 73%, Mg 17%"}, {"frequency_cm-1": 310, "symmetry": "Ag", "relative_intensity": null, "raman_active": true, "kinetic_energy": "O 47%, Te 43%"}, {"frequency_cm-1": 321, "symmetry": "Eu (⊥ c)", "relative_intensity": 86, "raman_active": false, "kinetic_energy": "O 50%, Mg 38%"}, {"frequency_cm-1": 324, "symmetry": "Eg", "relative_intensity": null, "raman_active": true, "kinetic_energy": "O 67%, Te 20%"}, {"frequency_cm-1": 325, "symmetry": "Ag", "relative_intensity": null, "raman_active": true, "kinetic_energy": "Mg 44%, O 35%, Te 21%"}, {"frequency_cm-1": 338, "symmetry": "Eu (⊥ c)", "relative_intensity": 24, "raman_active": false, "kinetic_energy": "O 70%, Te 19%"}, {"frequency_cm-1": 357, "symmetry": "Au (∥ c)", "relative_intensity": 9, "raman_active": false, "kinetic_energy": "O 92%"}, {"frequency_cm-1": 359, "symmetry": "Eu (⊥ c)", "relative_intensity": 25, "raman_active": false, "kinetic_energy": "O 96%"}, {"frequency_cm-1": 367, "symmetry": "Ag", "relative_intensity": null, "raman_active": true, "kinetic_energy": "O 86%"}, {"frequency_cm-1": 367, "symmetry": "Eg", "relative_intensity": null, "raman_active": true, "kinetic_energy": "O 75%"}, {"frequency_cm-1": 368, "symmetry": "Au (∥ c)", "relative_intensity": 2, "raman_active": false, "kinetic_energy": "O 92%"}, {"frequency_cm-1": 383, "symmetry": "Eu (⊥ c)", "relative_intensity": 0, "raman_active": false, "kinetic_energy": "O 94%"}, {"frequency_cm-1": 402, "symmetry": "Ag", "relative_intensity": null, "raman_active": true, "kinetic_energy": "O 90%"}, {"frequency_cm-1": 403, "symmetry": "Eg", "relative_intensity": null, "raman_active": true, "kinetic_energy": "O 91%"}, {"frequency_cm-1": 430, "symmetry": "Eg", "relative_intensity": null, "raman_active": true, "kinetic_energy": "O 92%", "motion": "stretches Te–O"}, {"frequency_cm-1": 454, "symmetry": "Au (∥ c)", "relative_intensity": 0, "raman_active": false, "kinetic_energy": "O 94%"}, {"frequency_cm-1": 460, "symmetry": "Ag", "relative_intensity": null, "raman_active": true, "kinetic_energy": "O 98%"}, {"frequency_cm-1": 488, "symmetry": "Eu (⊥ c)", "relative_intensity": 2, "raman_active": false, "kinetic_energy": "O 96%", "motion": "stretches Te–O"}, {"frequency_cm-1": 493, "symmetry": "Au (∥ c)", "relative_intensity": 9, "raman_active": false, "kinetic_energy": "O 91%", "motion": "stretches Te–O"}, {"frequency_cm-1": 498, "symmetry": "Ag", "relative_intensity": null, "raman_active": true, "kinetic_energy": "O 99%", "motion": "stretches Te–O"}, {"frequency_cm-1": 504, "symmetry": "Eg", "relative_intensity": null, "raman_active": true, "kinetic_energy": "O 96%", "motion": "stretches Te–O"}, {"frequency_cm-1": 564, "symmetry": "Au (∥ c)", "relative_intensity": 41, "raman_active": false, "kinetic_energy": "O 94%", "motion": "stretches Te–O"}, {"frequency_cm-1": 575, "symmetry": "Ag", "relative_intensity": null, "raman_active": true, "kinetic_energy": "O 95%", "motion": "stretches Te–O"}, {"frequency_cm-1": 586, "symmetry": "Eu (⊥ c)", "relative_intensity": 100, "raman_active": false, "kinetic_energy": "O 91%", "motion": "stretches Te–O"}, {"frequency_cm-1": 608, "symmetry": "Au (∥ c)", "relative_intensity": 65, "raman_active": false, "kinetic_energy": "O 91%", "motion": "stretches Te–O"}, {"frequency_cm-1": 634, "symmetry": "Eg", "relative_intensity": null, "raman_active": true, "kinetic_energy": "O 93%", "motion": "stretches Te–O"}, {"frequency_cm-1": 646, "symmetry": "Eu (⊥ c)", "relative_intensity": 30, "raman_active": false, "kinetic_energy": "O 93%", "motion": "stretches Te–O"}, {"frequency_cm-1": 655, "symmetry": "Ag", "relative_intensity": null, "raman_active": true, "kinetic_energy": "O 94%", "motion": "stretches Te–O"}, {"frequency_cm-1": 666, "symmetry": "Eg", "relative_intensity": null, "raman_active": true, "kinetic_energy": "O 95%", "motion": "stretches Te–O"}, {"frequency_cm-1": 712, "symmetry": "Eu (⊥ c)", "relative_intensity": 35, "raman_active": false, "kinetic_energy": "O 91%", "motion": "stretches Te–O"}, {"frequency_cm-1": 717, "symmetry": "Ag", "relative_intensity": null, "raman_active": true, "kinetic_energy": "O 93%", "motion": "stretches Te–O"}, {"frequency_cm-1": 729, "symmetry": "Eg", "relative_intensity": null, "raman_active": true, "kinetic_energy": "O 92%", "motion": "stretches Te–O"}, {"frequency_cm-1": 731, "symmetry": "Au (∥ c)", "relative_intensity": 1, "raman_active": false, "kinetic_energy": "O 92%", "motion": "stretches Te–O"}, {"frequency_cm-1": 768, "symmetry": "Ag", "relative_intensity": null, "raman_active": true, "kinetic_energy": "O 92%", "motion": "stretches Te–O"}, {"frequency_cm-1": 770, "symmetry": "Eg", "relative_intensity": null, "raman_active": true, "kinetic_energy": "O 93%", "motion": "stretches Te–O"}, {"frequency_cm-1": 782, "symmetry": "Au (∥ c)", "relative_intensity": 18, "raman_active": false, "kinetic_energy": "O 91%", "motion": "stretches Te–O"}, {"frequency_cm-1": 792, "symmetry": "Eu (⊥ c)", "relative_intensity": 2, "raman_active": false, "kinetic_energy": "O 92%", "motion": "stretches Te–O"}]}, "structure": {"cell": {"a": 10.205, "c": 19.148}, "sites": [["Mg", "6c", 0, 0, 0.2434], ["Te", "18f", 0.0624, 0.2321, 0.9088], ["Te", "18f", 0.0832, 0.238, 0.4042], ["O", "6c", 0, 0, 0.412], ["O", "18f", 0.0021, 0.2524, 0.5528], ["O", "18f", 0.0516, 0.1921, 0.8136], ["O", "18f", 0.055, 0.183, 0.0693], ["O", "18f", 0.091, 0.8873, 0.307]], "relaxed_in": "r²SCAN", "starting_structure": "a measured one from the Crystallography Open Database"}, "ground_state": {"method": "r²SCAN", "program": "dft", "energy_above_hull_meV_per_atom": 1, "magnetic_order": "none"}, "notes_on_the_results": {"notes": ["The second strongest line, at 321 cm⁻¹, is 86% as strong as the strongest, so a small error could make them change places.", "The Born charges, as means over directions and each element's atoms, are 2.44 for Mg, 4.51 for Te and −2.27 for O. A line's dipole needn't follow from the mean Born charges, since their principal values run from 2.47 to 6.40 for Te and from −4.54 to −0.91 for O."]}, "run_times": {"this_property": ["r²SCAN DFPT Γ-point phonons, permittivity and Born charges with their ground state (40 atoms, 3×3×3 k-mesh, further k-points of its own for the field's response): 4.4 min on 16 vCPUs (Intel Xeon)."]}}